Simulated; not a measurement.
{"material": "amorphous SiTiO₄ on monolayer WS₂", "family": "amorphous insulators on monolayer channels", "design": {"channel": "WS2", "host": "Si", "guest": "Ti", "share": 0.5, "nitrogen": 0}, "what": "one periodic stack of amorphous SiTiO₄ and monolayer WS₂, with two interfaces", "formula": "Ti20W12H8O84S24Si20", "method": "A stack is periodic, with one perfect trigonal prismatic sheet of 12 formula units between the two faces of a film of the insulator. The film was melted and quenched alone by the learned potential PET-MAD, with every mass set to 25 u, and four hydrogens on each face, which extra anions balance (two H₂O in an oxide). Restraints kept it within 21 Å, the anions apart, and each hydrogen on an anion near its face. That potential, with D3's dispersion, laid the sheet on the film and set the stack's height. Then r²SCAN+rVV10 relaxed its atoms for up to about eight steps at Γ, and r²SCAN at one other k-point lined up the sheet and the film's middle by the potentials at their atoms. The insulator's edges are medians over 6 cells of the glass alone, which PET-MAD quenched and r²SCAN relaxed. They are from PBE0 with 1/ε∞ of exact exchange, in one snapshot of PET-MAD's zero-point and 300 K vibrations. The sheet is cut from the 2H crystal, as r²SCAN+rVV10 relaxes that. Its edges are the free sheet's in HSE06, each moved as spin–orbit coupling moves r²SCAN's. The code is our DFT code, but for the crystal, the spin–orbit shifts and the glass's ε∞, which are VASP's.", "check_against_measurements": {"summary": "This method failed its check, against 20 barriers for holes by photoemission on MoS₂ and WS₂ of one or more layers. A change of insulator was 1.31 eV off (root mean square), where 0.5 was allowed and predicting no change gives 1.28. The values were 1.0 eV off, and the worst, one each of TiO₂ and ZnO, 2.5 eV. Three changes of channel on silica were 0.95 eV off, against 0.57. Six conduction edges by internal photoemission were from 0.4 eV too low to 1.4 eV too high. These figures are from before hydrogen was tethered to the anions in the melt. The channel's gap, which the barrier for electrons subtracts, is unchecked, as are the density, the permittivity and the bonds.", "properties": {}}, "caveats": ["The barriers rest on the dipoles of the film's faces, which the potential and the assumed amount of hydrogen set, and the standard errors leave that out. The potential feels no long-range field, and nothing keeps a film unpolarised. So a stack's barriers are for the film's middle, between faces whose own can differ by 2 eV. An insulator that is grown on a sheet may meet it quite differently, and its screening of the sheet's gap isn't included.", "A stack has a gap if r²SCAN gives it over 0.3 eV at its one k-point. The others are averaged in, and the mean is unsound if they are the majority.", "By our own rule, a cell is partly crystallised if its cations' strongest Bragg peak is over half a perfect crystal's. Glassy ones have 0.15 to 0.4 of it, and some lie between.", "The hybrid's gaps of these glasses can miss those of real films by about 2 eV either way. Silica's is 9.9 eV against a measured 8.9 (Afanas'ev and Stesmans, 2000).", "The quick quench leaves defects in some films, such as molecules of water, or silicon with under four anions."], "against_photoemission": "This very pair wasn't compared. In the check's SiO₂ on monolayer WS₂, the barrier for holes is 0.97 eV above one group's measured value. In the check's SiO₂ on multilayer WS₂, the insulator's conduction edge over the channel's valence edge is 0.59 eV above one group's measured value, and the barrier for holes is 0.85 eV above one group's measured value. This design may miss by another amount.", "this_stack": {"electron_barrier_ev": 0.815, "hole_barrier_ev": 3.677, "r2scan_gap_at_one_k_point_ev": 1.633}, "mean_of_all_stacks": {"electron_barrier_ev": 0.692, "hole_barrier_ev": 3.798, "percent_with_a_gap": 100.0}, "partly_crystallised": false, "strongest_bragg_peak_of_the_cations": 0.293, "closest_pair_across_without_hydrogen": {"atoms": "S–O", "angstrom": 3.02}, "hydrogens_on_no_anion": 0, "oxygens_with_two_or_more_hydrogens": 0, "silicons_with_under_four_anions": 0, "quench_ps": 13.8, "structure_from_learned_potential": {"lattice_angstrom": [[10.97, 0.0, 0.0], [-5.485, 9.5, 0.0], [0.0, 0.0, 27.981]], "sites_fractional": [["W", 0.1565, 0.644, 0.0563], ["S", 0.8226, 0.3111, 0.0009], ["S", 0.824, 0.3113, 0.1125], ["W", 0.3238, 0.9776, 0.0566], ["S", 0.9893, 0.6435, 0.0005], ["S", 0.99, 0.6441, 0.1118], ["W", 0.1566, 0.1448, 0.0556], ["S", 0.8225, 0.8101, 0.0007], ["S", 0.8245, 0.8118, 0.1124], ["W", 0.3236, 0.478, 0.0563], ["S", 0.9897, 0.1444, 0.0001], ["S", 0.9915, 0.1449, 0.112], ["W", 0.4902, 0.8108, 0.0569], ["S", 0.157, 0.478, 0.0005], ["S", 0.1571, 0.478, 0.1121], ["W", 0.4897, 0.3108, 0.0568], ["S", 0.1573, 0.9772, 0.0003], ["S", 0.1563, 0.9781, 0.1109], ["W", 0.6565, 0.6449, 0.057], ["S", 0.3251, 0.3122, 0.0002], ["S", 0.3216, 0.3105, 0.1113], ["W", 0.8239, 0.978, 0.0565], ["S", 0.4907, 0.6447, 0.0009], ["S", 0.4892, 0.6437, 0.1126], ["W", 0.6569, 0.1443, 0.057], ["S", 0.324, 0.8114, 0.001], ["S", 0.3223, 0.8107, 0.1124], ["W", 0.8234, 0.4773, 0.0568], ["S", 0.4905, 0.1443, 0.0013], ["S", 0.4894, 0.1445, 0.1126], ["W", 0.9895, 0.8103, 0.0561], ["S", 0.6571, 0.4781, 0.0019], ["S", 0.6565, 0.4779, 0.1127], ["W", 0.9902, 0.3108, 0.0564], ["S", 0.6565, 0.9778, 0.001], ["S", 0.6572, 0.978, 0.1126], ["Ti", 0.5666, 0.7461, 0.5265], ["O", 0.5309, 0.307, 0.9073], ["Si", 0.4556, 0.9032, 0.3483], ["O", 0.2488, 0.7838, 0.8145], ["O", 0.6816, 0.4592, 0.832], ["O", 0.4596, 0.564, 0.5175], ["O", 0.3559, 0.2632, 0.755], ["O", 0.1132, 0.507, 0.8272], ["O", 0.0763, 0.2849, 0.6013], ["O", 0.8043, 0.9485, 0.644], ["Ti", 0.0773, 0.3286, 0.4599], ["Ti", 0.402, 0.7562, 0.6334], ["Si", 0.6014, 0.4275, 0.4756], ["O", 0.4372, 0.4142, 0.2121], ["Ti", 0.8778, 0.9428, 0.8004], ["O", 0.4174, 0.8878, 0.7386], ["Ti", 0.0816, 0.6017, 0.6284], ["Si", 0.0744, 0.2953, 0.2921], ["Ti", 0.8312, 0.5727, 0.6813], ["Ti", 0.4012, 0.4421, 0.7862], ["O", 0.4545, 0.3279, 0.5038], ["Si", 0.5703, 0.4422, 0.8736], ["Si", 0.4699, 0.1157, 0.2767], ["O", 0.9041, 0.3428, 0.4374], ["O", 0.4109, 0.2291, 0.2766], ["O", 0.2074, 0.3171, 0.2587], ["O", 0.6864, 0.4039, 0.6816], ["O", 0.2012, 0.6146, 0.7429], ["Ti", 0.8307, 0.6213, 0.8092], ["O", 0.0299, 0.1509, 0.3202], ["Ti", 0.1976, 0.2303, 0.7158], ["Si", 0.259, 0.7796, 0.7567], ["Si", 0.2356, 0.3975, 0.6178], ["Si", 0.1202, 0.466, 0.772], ["O", 0.0441, 0.1786, 0.4272], ["O", 0.4364, 0.0309, 0.3266], ["O", 0.1906, 0.4886, 0.4245], ["O", 0.4869, 0.7854, 0.5773], ["O", 0.6375, 0.1907, 0.2636], ["O", 0.1377, 0.4361, 0.3241], ["Ti", 0.7679, 0.2607, 0.4858], ["O", 0.6311, 0.6846, 0.3592], ["O", 0.7466, 0.3375, 0.5395], ["Ti", 0.1897, 0.9649, 0.2314], ["Si", 0.8912, 0.1885, 0.7394], ["O", 0.1904, 0.0727, 0.6932], ["Si", 0.7996, 0.3044, 0.28], ["O", 0.5669, 0.5078, 0.4334], ["Si", 0.1329, 0.6555, 0.8476], ["Si", 0.621, 0.9556, 0.4417], ["O", 0.7152, 0.5451, 0.5133], ["O", 0.2719, 0.3597, 0.67], ["O", 0.0081, 0.1686, 0.7113], ["O", 0.857, 0.613, 0.7469], ["O", 0.7505, 0.7985, 0.5345], ["O", 0.3429, 0.3807, 0.5828], ["O", 0.471, 0.6876, 0.6794], ["O", 0.8071, 0.1678, 0.6033], ["O", 0.768, 0.9775, 0.4209], ["Si", 0.9929, 0.9886, 0.3173], ["Si", 0.0913, 0.9266, 0.7201], ["O", 0.5219, 0.9591, 0.4005], ["O", 0.5746, 0.6735, 0.2546], ["Si", 0.6903, 0.6209, 0.3986], ["O", 0.4613, 0.1435, 0.6845], ["Ti", 0.5363, 0.2991, 0.725], ["O", 0.5674, 0.8869, 0.3147], ["Ti", 0.8355, 0.428, 0.3896], ["O", 0.9853, 0.654, 0.8435], ["O", 0.7467, 0.8438, 0.7313], ["Si", 0.8114, 0.8343, 0.6789], ["Ti", 0.6518, 0.7833, 0.3047], ["Ti", 0.5417, 0.056, 0.7114], ["O", 0.2303, 0.1351, 0.2055], ["O", 0.8311, 0.4475, 0.2516], ["O", 0.7625, 0.1366, 0.6986], ["O", 0.3133, 0.7508, 0.3535], ["O", 0.9627, 0.8421, 0.682], ["O", 0.2125, 0.3401, 0.5009], ["O", 0.3685, 0.9957, 0.2375], ["O", 0.1086, 0.9705, 0.2861], ["O", 0.2448, 0.7743, 0.636], ["O", 0.0314, 0.9617, 0.7683], ["O", 0.9056, 0.618, 0.6137], ["Ti", 0.8675, 0.7625, 0.4978], ["Ti", 0.9379, 0.9854, 0.426], ["O", 0.6357, 0.5856, 0.9057], ["O", 0.804, 0.7442, 0.4344], ["O", 0.2426, 0.5508, 0.6208], ["O", 0.6802, 0.3512, 0.4487], ["O", 0.8399, 0.894, 0.2929], ["O", 0.9287, 0.2738, 0.2664], ["O", 0.7115, 0.6674, 0.6685], ["Si", 0.7395, 0.0531, 0.6453], ["O", 0.2085, 0.381, 0.7683], ["O", 0.9828, 0.454, 0.5799], ["O", 0.648, 0.0776, 0.4802], ["O", 0.4626, 0.6305, 0.7777], ["O", 0.9952, 0.9401, 0.3713], ["O", 0.6023, 0.2028, 0.7566], ["Ti", 0.8539, 0.5297, 0.5544], ["O", 0.1867, 0.6688, 0.9021], ["O", 0.7957, 0.3158, 0.338], ["O", 0.0146, 0.5664, 0.3784], ["Ti", 0.5725, 0.6663, 0.7249], ["O", 0.8331, 0.0829, 0.7843], ["O", 0.568, 0.9677, 0.651], ["O", 0.7611, 0.5388, 0.3737], ["O", 0.5542, 0.4907, 0.7411], ["Si", 0.3632, 0.3965, 0.5252], ["O", 0.9942, 0.9419, 0.4819], ["O", 0.9612, 0.3531, 0.7543], ["O", 0.9457, 0.0168, 0.8588], ["O", 0.9927, 0.5415, 0.6813], ["O", 0.0694, 0.7956, 0.2045], ["O", 0.4256, 0.4134, 0.8477], ["O", 0.784, 0.7568, 0.8199], ["O", 0.5399, 0.8098, 0.4707], ["O", 0.1593, 0.8316, 0.7323], ["O", 0.9354, 0.2588, 0.5177], ["Si", 0.3192, 0.2719, 0.2401], ["Si", 0.9469, 0.2886, 0.5751], ["Ti", 0.1782, 0.5691, 0.3702], ["O", 0.9738, 0.6803, 0.5202], ["H", 0.9276, 0.5217, 0.2506], ["H", 0.5153, 0.5802, 0.241], ["H", 0.5201, 0.4128, 0.2016], ["H", 0.9689, 0.7552, 0.2027], ["H", 0.606, 0.2888, 0.9143], ["H", 0.6765, 0.6717, 0.8874], ["H", 0.9709, 0.1126, 0.8655], ["H", 0.2342, 0.7601, 0.9169]]}, "structure_after_r2scan": {"lattice_angstrom": [[10.97, 0.0, 0.0], [-5.485, 9.5, 0.0], [0.0, 0.0, 27.981]], "sites_fractional": [["W", 0.1501, 0.6258, 0.0572], ["S", 0.8162, 0.2922, 0.0014], ["S", 0.8177, 0.2924, 0.1137], ["W", 0.3174, 0.9597, 0.0573], ["S", 0.9828, 0.6248, 0.0011], ["S", 0.9834, 0.6252, 0.1131], ["W", 0.1503, 0.1264, 0.0563], ["S", 0.8165, 0.7924, 0.0012], ["S", 0.8177, 0.7928, 0.1135], ["W", 0.3173, 0.46, 0.0567], ["S", 0.9827, 0.126, 0.0007], ["S", 0.985, 0.1265, 0.1131], ["W", 0.4843, 0.7929, 0.0576], ["S", 0.15, 0.4596, 0.0009], ["S", 0.1508, 0.4594, 0.1132], ["W", 0.4833, 0.2925, 0.0573], ["S", 0.1505, 0.9585, 0.0007], ["S", 0.15, 0.9601, 0.1122], ["W", 0.6502, 0.6262, 0.0575], ["S", 0.3181, 0.2935, 0.0004], ["S", 0.3155, 0.2927, 0.1121], ["W", 0.8174, 0.9596, 0.0574], ["S", 0.4847, 0.6271, 0.0011], ["S", 0.483, 0.6255, 0.1135], ["W", 0.6504, 0.1258, 0.0578], ["S", 0.3179, 0.7934, 0.0018], ["S", 0.3167, 0.7926, 0.1135], ["W", 0.8169, 0.4587, 0.0576], ["S", 0.4843, 0.126, 0.0015], ["S", 0.4834, 0.1263, 0.1137], ["W", 0.9834, 0.7919, 0.057], ["S", 0.6508, 0.4593, 0.0021], ["S", 0.6498, 0.4589, 0.1137], ["W", 0.9839, 0.2927, 0.0571], ["S", 0.6505, 0.9596, 0.0015], ["S", 0.6509, 0.9592, 0.1138], ["Ti", 0.5728, 0.7519, 0.527], ["O", 0.5283, 0.3033, 0.9019], ["Si", 0.4584, 0.9046, 0.348], ["O", 0.2509, 0.7912, 0.8135], ["O", 0.683, 0.4619, 0.8274], ["O", 0.4654, 0.5694, 0.5186], ["O", 0.3612, 0.2741, 0.7553], ["O", 0.1119, 0.5153, 0.8261], ["O", 0.079, 0.2936, 0.6022], ["O", 0.8063, 0.9576, 0.6423], ["Ti", 0.0812, 0.3359, 0.4599], ["Ti", 0.406, 0.766, 0.6323], ["Si", 0.6025, 0.431, 0.4758], ["O", 0.4325, 0.4121, 0.213], ["Ti", 0.8776, 0.9479, 0.8002], ["O", 0.4193, 0.8947, 0.7376], ["Ti", 0.0853, 0.6115, 0.6274], ["Si", 0.0706, 0.2924, 0.2927], ["Ti", 0.8321, 0.5812, 0.6797], ["Ti", 0.4065, 0.4546, 0.7859], ["O", 0.456, 0.332, 0.5045], ["Si", 0.578, 0.4456, 0.8716], ["Si", 0.4675, 0.1143, 0.2773], ["O", 0.9086, 0.3525, 0.4387], ["O", 0.4067, 0.2257, 0.2769], ["O", 0.2012, 0.3106, 0.2591], ["O", 0.6874, 0.4113, 0.6806], ["O", 0.2038, 0.6215, 0.7417], ["Ti", 0.8309, 0.6289, 0.8071], ["O", 0.0234, 0.1485, 0.3215], ["Ti", 0.2019, 0.2395, 0.7162], ["Si", 0.2605, 0.7863, 0.7559], ["Si", 0.2391, 0.4061, 0.6182], ["Si", 0.1223, 0.4738, 0.7714], ["O", 0.051, 0.1879, 0.4266], ["O", 0.4355, 0.0309, 0.3276], ["O", 0.1936, 0.4957, 0.4252], ["O", 0.4919, 0.7959, 0.5764], ["O", 0.6357, 0.1908, 0.2649], ["O", 0.1375, 0.4333, 0.3251], ["Ti", 0.7697, 0.2654, 0.4857], ["O", 0.6301, 0.6885, 0.3599], ["O", 0.7509, 0.3434, 0.5393], ["Ti", 0.1885, 0.9625, 0.2315], ["Si", 0.8944, 0.195, 0.7391], ["O", 0.1959, 0.0818, 0.6942], ["Si", 0.7972, 0.3053, 0.281], ["O", 0.5675, 0.5113, 0.4338], ["Si", 0.1328, 0.6642, 0.8467], ["Si", 0.6259, 0.9598, 0.4412], ["O", 0.7166, 0.5487, 0.5134], ["O", 0.276, 0.3702, 0.6707], ["O", 0.012, 0.1753, 0.7114], ["O", 0.8588, 0.6242, 0.7445], ["O", 0.756, 0.8026, 0.5366], ["O", 0.3459, 0.3867, 0.5836], ["O", 0.476, 0.6982, 0.6781], ["O", 0.81, 0.1796, 0.6034], ["O", 0.7746, 0.988, 0.42], ["Si", 0.9937, 0.9884, 0.3178], ["Si", 0.0935, 0.9341, 0.7199], ["O", 0.5237, 0.9591, 0.4006], ["O", 0.574, 0.6717, 0.2548], ["Si", 0.6908, 0.6267, 0.3994], ["O", 0.4627, 0.152, 0.6842], ["Ti", 0.5387, 0.3072, 0.7243], ["O", 0.5712, 0.8907, 0.3142], ["Ti", 0.8391, 0.4343, 0.3896], ["O", 0.9869, 0.6662, 0.8411], ["O", 0.7506, 0.8539, 0.7294], ["Si", 0.8151, 0.8438, 0.6771], ["Ti", 0.6525, 0.7838, 0.3041], ["Ti", 0.5432, 0.0639, 0.7108], ["O", 0.2285, 0.1318, 0.2053], ["O", 0.8271, 0.4488, 0.2538], ["O", 0.766, 0.1442, 0.6982], ["O", 0.3172, 0.7511, 0.3528], ["O", 0.9672, 0.8535, 0.6807], ["O", 0.2155, 0.3482, 0.502], ["O", 0.3671, 0.9926, 0.2386], ["O", 0.1131, 0.9769, 0.2871], ["O", 0.248, 0.7833, 0.6352], ["O", 0.0318, 0.9662, 0.7683], ["O", 0.9077, 0.627, 0.6124], ["Ti", 0.8724, 0.7716, 0.4978], ["Ti", 0.9435, 0.9941, 0.4258], ["O", 0.6543, 0.5841, 0.9057], ["O", 0.8017, 0.7509, 0.4358], ["O", 0.2475, 0.5602, 0.6201], ["O", 0.6805, 0.354, 0.4491], ["O", 0.841, 0.891, 0.2934], ["O", 0.9262, 0.2748, 0.2677], ["O", 0.7162, 0.6767, 0.6665], ["Si", 0.7423, 0.0627, 0.6448], ["O", 0.2116, 0.3896, 0.7686], ["O", 0.9878, 0.463, 0.5789], ["O", 0.6508, 0.0809, 0.48], ["O", 0.4657, 0.6426, 0.7766], ["O", 0.997, 0.9408, 0.3722], ["O", 0.6053, 0.2101, 0.7555], ["Ti", 0.8563, 0.5366, 0.5534], ["O", 0.1842, 0.6738, 0.901], ["O", 0.7934, 0.317, 0.3394], ["O", 0.0181, 0.5699, 0.3773], ["Ti", 0.5763, 0.6771, 0.7244], ["O", 0.8344, 0.0891, 0.7838], ["O", 0.5707, 0.9777, 0.6501], ["O", 0.7672, 0.5484, 0.3757], ["O", 0.5565, 0.5014, 0.7398], ["Si", 0.366, 0.402, 0.526], ["O", 0.9982, 0.9504, 0.4821], ["O", 0.9641, 0.3605, 0.7529], ["O", 0.9446, 0.0147, 0.8588], ["O", 0.9957, 0.5513, 0.6801], ["O", 0.0657, 0.79, 0.2078], ["O", 0.4363, 0.4321, 0.8472], ["O", 0.777, 0.7595, 0.8165], ["O", 0.5508, 0.8133, 0.4702], ["O", 0.1609, 0.8379, 0.7311], ["O", 0.9383, 0.263, 0.5177], ["Si", 0.3149, 0.2682, 0.2402], ["Si", 0.951, 0.2972, 0.5748], ["Ti", 0.1806, 0.5707, 0.3695], ["O", 0.9762, 0.6846, 0.5182], ["H", 0.9228, 0.5241, 0.2506], ["H", 0.5118, 0.5793, 0.2409], ["H", 0.5161, 0.4124, 0.2021], ["H", 0.9694, 0.7538, 0.1979], ["H", 0.5974, 0.2823, 0.9141], ["H", 0.6829, 0.6737, 0.8907], ["H", 0.9703, 0.1068, 0.8708], ["H", 0.2196, 0.7595, 0.919]]}, "definitions": "The barrier for holes is the channel's valence edge less the insulator's, and that for electrons is the insulator's conduction edge less the channel's. By our own rule, the glass's valence edge passes over one filled level for every 20 anions, which in oxides usually puts it 0.2 to 0.7 eV under the highest, and with nitrogen can put it further. Its conduction edge passes over up to as many empty levels that are spread over fewer than ten atoms.", "run_times": ["r²SCAN and HSE06 on the channel in our DFT code, 2 runs (3 to 12 atoms): 22 to 28 s each on 16 vCPUs (AMD EPYC, Intel Xeon).", "melt, quench and vibrations of the glass with PET-MAD, 6 runs (108 atoms): 1,523 to 1,794 s each on 4 vCPUs (AMD EPYC).", "r²SCAN relaxation of the glass in our DFT code, 6 runs (108 atoms): 120 to 545 s each on 16 vCPUs (AMD EPYC, Intel Xeon).", "levels of the glass in our DFT code, once with HSE06 and twice with dielectric-dependent PBE0, 6 runs (108 atoms): 301 to 599 s each on 16 vCPUs (AMD EPYC, Intel Xeon).", "melt and quench of the film with PET-MAD, 16 runs (132 atoms): 2,053 to 3,005 s each on 4 vCPUs (AMD EPYC).", "relaxation of the sheet on the film with PET-MAD and D3, 16 runs (168 atoms): 246 to 609 s each on 4 vCPUs (AMD EPYC, Intel Xeon).", "r²SCAN+rVV10 relaxation of the stack in our DFT code, 16 runs (168 atoms): 70 to 184 s each on 16 vCPUs (AMD EPYC, Intel Xeon)."]}